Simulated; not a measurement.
{"film": "amorphous CaMgSi₂O₆", "guest": "K", "charge": "+1", "method": "Plane-wave PAW DFT in our DFT code, at Γ, in fixed periodic cells with one added atom of the guest. Many starts were proposed by a learned potential, and r²SCAN found every structure here, with a cutoff of 330 eV, coarse grids and a held total spin. Energies are single points at those structures, with a free spin and the program's search for lower electronic states, in r²SCAN, r²SCAN+rVV10 and PBEsol at 570 eV, and in HSE06 and DD-PBE0 at 510 eV. (The cutoffs are smooth, and the program's warnings quote their upper ends, 10% higher.) Another method may prefer another site, spin or path than r²SCAN's. DD-PBE0 is PBE0 with 1/ε∞ of exact exchange, here 0.38. A full shell with a wide gap was tested for a magnetic state only in r²SCAN. There is no spin–orbit coupling, and no thermal or zero-point term. A cell's highest filled and lowest empty Kohn–Sham levels are given where they lie at the guest, shifted for its images, which can put them outside the gap.", "cells": "The film is modelled by 6 periodic cells, with no surface, which were chosen from 8 for a low energy, a wide gap and few dangling bonds. First the learned potential PET-MAD-S 1.6 quenched them from the melt at a median rate of about 70 K/ps, with springs to keep hot anions from pairing. r²SCAN, in an earlier build of our DFT code, then aged each by keeping whichever of over 100 local disturbances lowered it, and r²SCAN+rVV10 relaxed it to zero stress. This record uses 2 of them.", "check_against_measurements": "This film and charge haven't been checked. In the method's main check, which it missed, singly charged ions' barriers in SiO₂ and As₂Se₃ were about a quarter too low. Six looser comparisons were from 56% too low to 31% too high, and four disputed or doubtful measurements were missed by factors of 2 to 9.", "known_errors": "Cells' barriers scatter by a median 21% of their mean. A missed chain leaves a barrier too high, and a missed site too low. Searched twice as hard from another seed, 11 barriers under 2.8 eV moved by a mean of 7% (37% at worst). Higher ones are usually too high: 11 moved by a mean of 12% (39% at worst), mostly downwards. The RPA, at r²SCAN's structures, differed from 113 full shells' barriers by a mean of 4%, and VASP's r²SCAN from 14 barriers by 1%. In cells four times as large, 9 barriers at charge +1 moved by a mean of 1.4%, and 3 other saddles weren't found again. Real films have rarer and deeper traps, and other defects, than a few small cells do.", "film_alone": {"atoms_in_a_cell": {"Ca": 11, "Mg": 11, "O": 66, "Si": 22}, "density_g_per_cm3": 2.88, "r²SCAN_permittivity_at_Γ_as_a_median_of_three_cells": {"static": 7.91, "optical": 2.63}, "gap_at_Γ_eV": {"r²SCAN": 4.8, "r²SCAN+rVV10": 4.7, "PBEsol": 4.13, "HSE06": 5.9, "DD-PBE0": 7.95}}, "definitions": "A cell's barrier is the highest top on the lowest chain of hops found that takes the guest from its lowest site to a site at least 10 Å away, and counts from the lowest site. The search, in r²SCAN, pulled the guest from the low sites in many directions, ran elastic bands between some of them, converged the saddles that mattered, and relaxed to both sides of each. The other methods were run only at the first site and r²SCAN's one or two highest tops, so they can miss their own highest. It's that atom's own barrier, with no field and no other defect. The charge is the whole cell's, and the barrier has no correction for its images. The film's strain energy is that of its atoms as they stand, with the guest taken away, over the untouched film. Its lasting change compares the last site with the first, each emptied and relaxed. Two of the film's atoms count as bonded up to 0.33 Å over their covalent radii's sum, unless both are Si, Ge, B or P and they share two or more N, O or C neighbours. A bond is listed as broken or made only if their distance also changes by over 0.5 Å, and a metal's contacts with metals, Si or Ge aren't listed.", "this_charge's_mean_energy_over_the_stablest_at_mid-gap_eV": {"r²SCAN": 0.0, "HSE06": 0.0}, "mean_barrier_eV": {"r²SCAN": 2.35, "r²SCAN+rVV10": 2.36, "PBEsol": 2.12, "HSE06": 2.31, "DD-PBE0": 2.33}, "methods_spread_percent_of_r²SCAN's": 10, "methods_agree_on_the_cells'_order": true, "rates": {"about": "log₁₀ of the rate a second of such a move, from each method's mean barrier, with an assumed prefactor of 10¹³ a second, no field, and the film and the charge unchanged. An error of 0.2 eV is 1.5 powers of ten at 400 °C.", "100 °C": {"r²SCAN": -18.7, "r²SCAN+rVV10": -18.9, "PBEsol": -15.6, "HSE06": -18.2, "DD-PBE0": -18.5, "r²SCAN's_slowest_and_fastest_cells": [-19.9, -17.6]}, "400 °C": {"r²SCAN": -4.6, "r²SCAN+rVV10": -4.7, "PBEsol": -2.9, "HSE06": -4.3, "DD-PBE0": -4.4, "r²SCAN's_slowest_and_fastest_cells": [-5.2, -4.0]}}, "by_cell": {"cell 1": {"search": "4 paths that a learned potential proposed, 161 pulls and 4 bands met 72 sites and 28 converged saddles, in 7,396 force calls, of which the last 3,697 gained little or nothing.", "barrier_eV": {"r²SCAN": 2.44, "r²SCAN+rVV10": 2.45, "PBEsol": 2.16, "HSE06": 2.38, "DD-PBE0": 2.37, "RPA on r²SCAN's orbitals, at Γ only, with a screening cutoff of 400 eV": 2.52}, "r²SCAN": {"lowest_site": {"film's_bonds_changed": {"broken": {"Ca–O": 4, "Mg–O": 1}, "made": {"Ca–O": 5, "Mg–O": 1}}, "neighbours_Å": "O 2.61, O 2.66, O 2.72, O 2.74, O 2.74, O 2.95, O 3.11, O 3.12", "guest's_Bader_charge_e": 0.85, "cell's_moment_μB": 0, "film's_strain_energy_eV": 0.88, "atoms_within_3.6_Å_of_the_guest_xyz": "O -0.11 0.70 -2.51; O -2.39 1.13 -0.28; O 0.01 0.70 2.63; O 1.84 -1.79 -0.97; O 0.64 -2.23 1.46; O 1.05 2.61 -0.89; O -1.49 -2.71 -0.28; O 3.11 0.11 0.25; Si 0.53 2.16 -2.33; Ca -2.10 1.51 2.02; Si 1.77 -2.74 0.40; Mg 0.60 -1.16 3.08; Si 3.22 -0.82 -1.08"}, "highest_top": {"distance_from_the_lowest_site_Å": 10.2, "film's_bonds_changed_since_then": {"broken": {"Ca–O": 7, "Mg–O": 1}, "made": {"Ca–O": 5, "Mg–O": 2}}, "neighbours_Å": "O 2.45, O 2.45, O 2.52, O 2.68, O 2.75, O 3.18", "guest's_Bader_charge_e": 0.85, "cell's_moment_μB": 0, "highest_filled_level": {"over_the_film's_valence_edge_eV": -0.22, "share_on_the_guest": 0.02}, "film's_strain_energy_eV": 3.1, "atoms_within_3.6_Å_of_the_guest_xyz": "O 0.05 1.76 -1.71; O -1.37 -1.73 1.07; O 2.36 -0.86 0.24; O 0.90 -0.56 2.46; O -2.44 -0.70 -1.04; Si 2.11 -1.38 1.78; Si -2.77 -1.31 0.49; O -2.11 2.20 0.92; O 0.58 -1.29 -3.12; Mg -0.44 -2.23 2.62; Ca -2.19 2.15 -1.66; Si 0.74 3.16 -1.35; Ca 1.54 0.84 -3.07; O 1.27 3.30 0.16; Si 3.57 0.26 0.04"}, "hops": [{"top_eV": 1.79, "neighbours_at_the_top_Å": "O 2.40, O 2.49, O 2.50, O 2.72, Ca 2.72, O 2.85", "next_site_eV": 0.28, "neighbours_there_Å": "O 2.48, O 2.59, O 2.70, O 2.71, O 2.85, O 2.86, Si 2.89, O 2.90, O 3.09, Ca 3.36", "guest_moves_Å": 3.8, "film's_largest_move_Å": 3.3, "lesser_sites_passed": 4}, {"top_eV": 1.78, "neighbours_at_the_top_Å": "O 2.33, O 2.43, O 2.50, Mg 2.79, O 3.01, O 3.10", "next_site_eV": 1.02, "neighbours_there_Å": "O 2.46, O 2.55, O 2.62, O 2.67, O 2.69, O 2.81, O 2.93, O 3.15", "guest_moves_Å": 3.0, "film's_largest_move_Å": 1.4, "lesser_sites_passed": 2}, {"top_eV": 1.23, "neighbours_at_the_top_Å": "O 2.48, O 2.59, O 2.60, O 2.69, O 2.72, O 2.75, O 2.79", "next_site_eV": 0.07, "neighbours_there_Å": "O 2.52, O 2.53, O 2.58, O 2.76, O 2.94, O 2.96, O 2.97, O 3.14", "guest_moves_Å": 2.2, "film's_largest_move_Å": 2.4}, {"top_eV": 2.44, "neighbours_at_the_top_Å": "O 2.45, O 2.45, O 2.52, O 2.68, O 2.75, O 3.18", "next_site_eV": 0.6, "neighbours_there_Å": "O 2.49, O 2.59, O 2.63, O 2.68, O 2.72, O 2.85, O 3.25", "guest_moves_Å": 3.5, "film's_largest_move_Å": 3.8}], "film's_bonds_changed_at_the_end": {"broken": {"Ca–O": 7, "Mg–O": 3}, "made": {"Ca–O": 7, "Mg–O": 3}}, "lasting_change_in_the_film_eV": 0.36}}, "cell 2": {"search": "5 paths that a learned potential proposed, 197 pulls (5 of them drawing together atoms of the film that had lost a bond) and 5 bands met 74 sites and 25 converged saddles, in 7,422 force calls, of which the last 3,666 gained little or nothing.", "barrier_eV": {"r²SCAN": 2.27, "r²SCAN+rVV10": 2.27, "PBEsol": 2.08, "HSE06": 2.24, "DD-PBE0": 2.29}, "r²SCAN": {"lowest_site": {"film's_bonds_changed": {"broken": {"Ca–O": 5, "Mg–O": 3, "Si–O": 1}, "made": {"Ca–O": 4, "Mg–O": 2, "Si–O": 1}}, "neighbours_Å": "O 2.58, O 2.61, O 2.67, O 2.73, O 2.79, O 2.81, O 2.85, Mg 2.89, O 2.94, Mg 3.05", "guest's_Bader_charge_e": 0.84, "cell's_moment_μB": 0, "film's_strain_energy_eV": 0.92, "atoms_within_3.6_Å_of_the_guest_xyz": "O -0.85 2.33 0.73; O -1.61 -2.03 0.28; O -1.88 -0.09 1.89; O -1.32 0.25 -2.37; O 0.61 2.25 -1.52; O 2.04 -0.37 -1.90; O 0.31 -1.47 2.42; Mg 0.57 0.60 -2.77; O 2.49 -1.28 0.88; Mg 2.01 -2.10 -0.92; Si 0.25 3.09 -0.18; Si -0.80 -0.44 3.07; Si -2.76 -1.28 1.16; O 0.67 -3.36 -0.22; Si 1.98 -1.59 2.37"}, "highest_top": {"distance_from_the_lowest_site_Å": 8.8, "film's_bonds_changed_since_then": {"broken": {"Ca–O": 6, "Mg–O": 5, "Si–O": 1}, "made": {"Ca–O": 9, "Mg–O": 6, "Si–O": 1}}, "neighbours_Å": "O 2.46, O 2.48, O 2.81, O 2.83, O 2.85, O 2.87, Si 2.96, O 2.98, O 3.01, O 3.16", "guest's_Bader_charge_e": 0.85, "cell's_moment_μB": 0, "film's_strain_energy_eV": 2.81, "atoms_within_3.6_Å_of_the_guest_xyz": "O -0.32 1.81 1.64; O 1.20 -1.63 -1.44; O -2.01 1.93 -0.33; O 0.95 -2.50 0.93; O 2.69 -0.64 0.69; Si 2.13 -1.91 -0.04; O -0.99 0.76 -2.59; Si -0.79 2.81 0.42; Si -2.32 0.86 -1.63; O -2.73 -0.58 -1.04; O 1.70 1.00 -2.27; O 0.50 -0.24 3.12; Mg 0.75 -0.43 -3.09; Si -0.57 1.03 3.01; O 0.32 3.17 -0.65; Si 0.20 -2.80 -2.08"}, "hops": [{"top_eV": 2.08, "neighbours_at_the_top_Å": "O 2.56, O 2.65, O 2.66, O 2.79, O 2.97, Ca 3.04, O 3.04, O 3.25", "next_site_eV": 0.88, "neighbours_there_Å": "O 2.60, O 2.62, O 2.69, O 2.75, O 2.83, O 2.91, O 2.92, O 3.04, Ca 3.25", "guest_moves_Å": 3.9, "film's_largest_move_Å": 2.7}, {"top_eV": 1.71, "neighbours_at_the_top_Å": "O 2.48, O 2.54, O 2.59, O 2.67, O 2.68, O 2.83, Ca 2.87, O 3.02", "next_site_eV": 0.22, "neighbours_there_Å": "O 2.43, O 2.50, O 2.58, O 2.73, O 2.74, O 2.77, Ca 2.86, O 2.90", "guest_moves_Å": 0.5, "film's_largest_move_Å": 2.6}, {"top_eV": 1.89, "neighbours_at_the_top_Å": "O 2.50, O 2.51, O 2.52, O 2.58, O 2.75, Ca 2.96, O 3.16", "next_site_eV": 1.28, "neighbours_there_Å": "O 2.43, O 2.66, O 2.66, O 2.71, Ca 2.80, O 2.84, O 2.92, O 2.93, O 3.00, Ca 3.11", "guest_moves_Å": 6.4, "film's_largest_move_Å": 1.3, "lesser_sites_passed": 7}, {"top_eV": 2.01, "neighbours_at_the_top_Å": "O 2.38, O 2.39, O 2.63, O 2.69, O 2.91, O 2.95, O 2.99, Ca 3.01, O 3.09, O 3.20, Ca 3.24, Mg 3.30", "next_site_eV": 1.76, "neighbours_there_Å": "O 2.42, O 2.47, O 2.57, O 2.58, O 2.60, Mg 2.83, O 2.83, Mg 2.83, Ca 2.84, O 2.87", "guest_moves_Å": 2.4, "film's_largest_move_Å": 1.2}, {"top_eV": 2.22, "neighbours_at_the_top_Å": "O 2.36, O 2.44, O 2.47, O 2.60, O 2.69, O 2.73, O 3.02", "next_site_eV": 0.43, "neighbours_there_Å": "O 2.57, O 2.60, O 2.64, O 2.67, O 2.69, Mg 2.89, O 2.91, O 2.96, O 3.06, O 3.19, O 3.20", "guest_moves_Å": 4.4, "film's_largest_move_Å": 0.4, "lesser_sites_passed": 2}, {"top_eV": 2.27, "neighbours_at_the_top_Å": "O 2.46, O 2.48, O 2.81, O 2.83, O 2.85, O 2.87, Si 2.96, O 2.98, O 3.01, O 3.16", "next_site_eV": 1.78, "neighbours_there_Å": "O 2.42, O 2.46, O 2.47, O 2.48, O 2.55, O 2.62, O 3.04", "guest_moves_Å": 3.0, "film's_largest_move_Å": 3.3, "lesser_sites_passed": 2}], "film's_bonds_changed_at_the_end": {"broken": {"Ca–O": 5, "Mg–O": 5, "Si–O": 1}, "made": {"Ca–O": 8, "Mg–O": 6, "Si–O": 1}}, "lasting_change_in_the_film_eV": 0.24}}}, "run_times": ["further relaxations at one charge, in r²SCAN at the searches' cutoff, in our DFT code, 2 runs (111 atoms): 632 to 1,613 s each on 8 vCPUs (AMD EPYC, AMD EPYC 9755).", "a stretch of the search for hops, in r²SCAN at the searches' cutoff, in our DFT code, 5 runs (111 atoms): 558 to 7,477 s each on 16 vCPUs (AMD EPYC, AMD EPYC 9755, Intel Xeon).", "searches for saddles and their ends with a learned potential, and not DFT, 4 runs (111 atoms): 165 to 653 s each on one shared H100.", "saddles from proposed paths, in r²SCAN at the searches' cutoff, in our DFT code, 2 runs (111 atoms): 722 to 4,860 s each on 8 vCPUs (AMD EPYC, Intel Xeon).", "single points in r²SCAN, with the search for lower states, in our DFT code, 8 runs (110 to 111 atoms): 82 to 646 s each on 8 vCPUs (AMD EPYC, AMD EPYC 9755, Intel Xeon).", "single points in r²SCAN, then r²SCAN+rVV10, then PBEsol, with the search for lower states, in our DFT code, 5 runs (111 atoms): 54 to 103 s each on 8 vCPUs (AMD EPYC, AMD EPYC 9755, Intel Xeon).", "single points in HSE06, then DD-PBE0, with the search for lower states, in our DFT code, 5 runs (111 atoms): 15 to 31 s each on one H100.", "relaxations of the film with the guest taken out, in r²SCAN at the searches' cutoff, in our DFT code, 2 runs (110 atoms): 172 to 363 s each on 4 vCPUs (AMD EPYC, AMD EPYC 9755).", "single point with r²SCAN, then the RPA, in our DFT code, 2 runs (111 atoms): 40 to 49 s each on one H100."]}